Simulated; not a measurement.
{"step": "Ru(dmpd)2* → Ru(dmpd)* + dmpd*", "covered_by": "dmpd*, 2 in the cell, or 1.2 a nm²", "abbreviations": {"dmpd": "2,4-dimethylpentadienyl, C7H11"}, "face": "Ru(10-15)", "about": "Part of a network of reactions for the thermal atomic layer deposition of Ru on itself. The slab was cut from the crystal at rev-vdW-DF2's lattice (a = 2.711, c = 4.276 Å), and is 7.2 Å thick, with its lowest 50% of atoms held. It has narrow (0001) terraces, between steps of both close-packed sorts. In rev-vdW-DF2's tests of this slab with Cl, CO and an adatom, a finer k-mesh than the energies' moved an energy of adsorption by up to 0.01 eV (0.6%), a wider cell (where the site was the same) by 0.01 eV (0.6%), and more held layers by 0.13 eV (7.0%), where the percentages are of those energies' mean size.", "method": "Plane-wave PAW DFT in our DFT code. rev-vdW-DF2 made the structures and vibrations, from starts that learned potentials proposed, and r²SCAN+rVV10, optB88-vdW and RPBE are single points on those structures. optB88-vdW is close kin to rev-vdW-DF2, so their agreement shows little. RPBE has no dispersion, so it binds large fragments too weakly, to the slab and to each other. A star marks what is adsorbed. Energies are electronic, with no zero-point energy unless they say so. PET-MAD ran with D3 dispersion. The slab is Ru100, with its lowest 50 atoms held, in a cell of 1.69 nm² by 25 Å, with a dipole correction. Its k-mesh is 2×2 shifted for structures and 2×2 shifted for energies, which are extrapolated from a Gaussian smearing of 0.2 eV. Each energy had a search for lower electronic states. rev-vdW-DF2's also tested for a magnet, and the other methods have spin only where it found one. In a bond or a structure the slab's atoms are marked (s) and the layer's (l), and z is from the slab's highest atom under the layer alone. Atoms count as bonded within 1.22 times the sum of their covalent radii plus 0.1 Å, and hollows of different stacking aren't told apart. Wavenumbers are with the slab held still, so by the reduced mass the stretch of a bond to one of its atoms is too low, by up to about half where that atom is much the lighter. The layer is held still too, so the stretch of a heavy atom's bond to one of its light atoms can be several times too low. The layer's copies are spectators, and whatever the equation names is added to them. Every structure has that same count, which stay whole on the slab but are arranged anew, and its energy is taken against the layer alone, as its own search arranged it, which needn't be the lowest way. What is added can squeeze the spectators into the rest of a small cell, which can cost more than on a wide face at this coverage. Only a metal atom that is added, bare or in a complex, may bond to spectators, and not if one of its ligands is their like. Any other bond to one counts as another species, and so as another step. Whether such a layer would form, or last at a process's temperature, isn't tested here. Each reactant and product is at its lowest found, in a cell of its own with the whole layer. But Ru(dmpd)2* was sought by landing the free molecule, so a lower form may lie behind a barrier. A path may pass through such a form, and the values still count from the given one.", "the_layer_alone_in_rev-vdW-DF2": {"copies_by_their_bonds": {"C to 1 Ru (×3); C to 2 Ru (×2)": 1, "C to 1 Ru (×2); C to 2 Ru (×3)": 1}}, "search": "The learned potential PET-MAD began 32 scans, tried tops in 112 further arrangements of the spectators, and refined the lowest. DFT tried 2 of its lowest paths, and a lower one may exist. Moves between sites, of the spectators too, are taken to be faster than the step.", "known_errors": ["Against 15 barriers of small molecules on Ru, Rh, Ir and NiAl, derived from measurements (three are those of functionals that match molecular beams, one of them RPBE), the mean absolute error was 0.41 eV (46% of the mean size) in rev-vdW-DF2, 0.50 (55%) in r²SCAN+rVV10, 0.35 (39%) in optB88-vdW and 0.16 (18%) in RPBE. On average rev-vdW-DF2 put the 7 from the gas 0.56 eV (77%) too low, the 5 splittings on the surface 0.29 eV (31%) too low and the 3 recombinations 0.28 eV (22%) too high. In rev-vdW-DF2, 29 differences between them of over 0.2 eV (0.87 on average) were 58% off, and 86% had the right sign. So rev-vdW-DF2 missed our pass mark (0.2 eV and 25%, with differences under 50% off and 85% right in sign). RPBE met it. Trends between faces are barely tested. No measured case had a halogen, a precursor or a large ligand, or was on Mo or a silicide.", "In all 26 whole reactions that were checked against tabulated enthalpies (of metal halides, carbonyls and RuO₄), all four methods put the way from the gaseous precursor to the film too far uphill, by a mean 1.6 to 1.9 eV a molecule (47% to 57% of the mean size). Their spread doesn't show this error, and how it's shared among the steps is unknown.", "That check is of clean faces. Among spectators only two values were checked, water's binding among O on Ru and CO's barrier to burning among O on Rh (with 0.44 of a layer, against the measured 0.5), and the mean absolute error was 0.18 eV (20% of the mean size) in rev-vdW-DF2, 0.33 (37%) in r²SCAN+rVV10, 0.18 (21%) in optB88-vdW and 0.27 (30%) in RPBE. These are too few for a pass.", "A lower arrangement may exist. A fragment that is no step's reactant has seldom had such a start.", "Of 161 random states and tops on covered faces, a search twice as long from another seed found one lower by over 0.1 eV for 29 (18%), by 1.12 eV at most, and only a higher one for 25. It found one for 1 of the 2 that had none.", "In 14 random cases with no spin in the narrower cells, VASP's r²SCAN+rVV10 gave the saddles' heights over their two ends within 0.008 eV of this program's on average (1.0% of their mean size), and 0.04 eV at worst."], "outcome": "The top is a saddle that was converged on DFT's forces, with a negative curvature along its mode. DFT relaxations from its two sides gave the structures before and after it. Those could stop at 0.05 eV/Å, so either may be a shelf and no true minimum. The saddle's mode hardly changes the reacting Ru–C distance, so it's mainly another motion, such as a turn, a slide or an approach to the slab.", "top_above_the_reactants_eV": {"covered": {"rev-vdW-DF2": 0.32, "r²SCAN+rVV10": 0.32, "optB88-vdW": 0.1, "RPBE": 0.13, "range": "0.22 eV, 101% of their mean size (0.22 eV without RPBE)"}, "clean": {"rev-vdW-DF2": 0.26, "r²SCAN+rVV10": 0.33, "optB88-vdW": 0.22, "RPBE": 0.17}}, "top_above_the_free_molecule_eV": {"covered": {"rev-vdW-DF2": -2.89, "r²SCAN+rVV10": -3.3, "optB88-vdW": -3.06, "RPBE": 1.11, "range": "4.41 eV, 170% of their mean size (0.41 eV without RPBE)", "signs": "differ, but only by RPBE's"}, "clean": {"rev-vdW-DF2": -4.5, "r²SCAN+rVV10": -5.12, "optB88-vdW": -4.28, "RPBE": -1.14}}, "entrance": "PET-MAD pressed the molecule through the layer onto the slab and lifted it off in several ways, and DFT relaxed only the highest point of the lowest one or two, with the height of its centre held and springs that keep its bonds from stretching far, which can raise it. A point whose layer then moved by over 0.8 Å is passed over, so the easiest way in may be lower. It lay 5.4 Å from the slab, and at 0.33 eV against the free molecule in rev-vdW-DF2. It was still 1.6 Å above the layer there, so that energy probably comes from bending the molecule or rearranging the layer, which weren't told apart. It may be a real cost of getting ready to bind, or may be the search's. The layer moved by up to 0.3 Å in that relaxation, so a point further in may lie higher.", "rates": {"about": "By transition-state theory, at kT/h over the highest in free energy of the top and the two sides, with no tunnelling, diffusion or count of equivalent paths. Where two fragments meet, a constant is per site, and is to be multiplied by both coverages. The adsorbate's atoms vibrate harmonically on a rigid slab, with imaginary modes and those under 50 cm⁻¹ raised to that, which understates the entropy of what is loosely bound. They leave out the layer's own vibrations and the entropy of its arrangements. The products apart have no energy here, so no rise to them is counted.", "°C": [200, 300, 400], "forward": {"rev-vdW-DF2_zero_point_change_to_the_top_eV": 0.08, "rev-vdW-DF2_prefactor_over_the_top_at_300_°C_per_s": "3.2e+13", "log10_rate_constant_per_s": {"rev-vdW-DF2": [9.2, 10.0, 10.5], "r²SCAN+rVV10": [9.1, 9.9, 10.5], "optB88-vdW": [11.5, 11.9, 12.2], "RPBE": [11.2, 11.6, 12.0], "range": [2.4, 2.0, 1.7], "range_without_RPBE": [2.4, 2.0, 1.7]}}, "from_the_gas": {"about": "Of an ideal gas that is trapped at every collision, and then either leaves or takes this step, on 15 sites a nm². It assumes a free way to where the path begins, which may be a ready hole in the layer, so the real chance may be orders of magnitude lower.", "collisions_per_site_and_s_at_10_Pa": [4700.0, 4300.0, 4000.0], "log10_chance_per_collision_if_the_way_in_is_free": {"rev-vdW-DF2": [0.0, 0.0, 0.0], "r²SCAN+rVV10": [0.0, 0.0, 0.0], "optB88-vdW": [0.0, 0.0, 0.0], "RPBE": [-16.2, -14.3, -13.0], "range": [16.2, 14.3, 13.0], "range_without_RPBE": [0.0, 0.0, 0.0]}}}, "in_rev-vdW-DF2": {"apart": {"Ru(dmpd)2*": "Ru to 5 Ru; C to 1 Ru (×6); H to 1 Ru (×3); C to 2 Ru"}, "along_the_path": {"before": {"eV_against_the_top_on_the_structures_mesh": -0.18, "parting_Ru1–C2_Å": 2.34, "bonded": "Ru to 5 Ru; C to 1 Ru (×5); H to 1 Ru (×2); C to 2 Ru"}, "top": {"eV_against_the_top_on_the_structures_mesh": 0.0, "parting_Ru1–C2_Å": 3.21, "bonded": "Ru to 5 Ru; C to 1 Ru (×4); C to 2 Ru; H to 1 Ru"}, "after": {"eV_against_the_top_on_the_structures_mesh": -0.34, "parting_Ru1–C2_Å": 3.12, "bonded": "Ru to 5 Ru; C to 2 Ru (×2); H to 1 Ru (×2); C to 1 Ru (×5)"}}, "at_the_top": {"bonds_to_the_slab_Å": {"Ru1–Ru(s)": [2.59, 2.61, 2.69, 2.7, 2.73], "C10–Ru(s)": [2.19], "C12–Ru(s)": [2.18], "C13–Ru(s)": [2.16], "C30–Ru(s)": [2.18], "C31–Ru(s)": [2.15, 2.34], "H33–Ru(s)": [1.96]}, "own_bonds_Å": {"C2–C5": 1.35, "C5–C6": 1.51, "C5–C10": 1.49, "C10–C12": 1.45, "C12–C13": 1.49, "C12–C16": 1.51, "Ru1–C20": 2.19, "Ru1–C23": 2.23, "C20–C23": 1.42, "C23–C24": 1.5, "Ru1–C28": 2.26, "C23–C28": 1.42, "C28–C30": 1.5, "C30–C31": 1.5, "C31–H33": 1.15, "C30–C34": 1.53}, "bader_charge_e": -0.9, "bader_charges_e": {"Ru1": 0.21, "C2": -0.12, "C5": -0.01, "C6": 0.01, "C10": -0.14, "C12": -0.09, "C13": -0.21, "C16": 0.01, "C20": -0.16, "C23": -0.08, "C24": 0.04, "C28": -0.13, "C30": -0.09, "C31": -0.26, "C34": 0.03}, "work_function_eV": {"the_layer_alone": 4.01, "with_it": 3.72}, "wavenumbers_cm-1": "28i 72 81 99 109 123 133 141 152 162 174 176 183 197 202 211 213 227 242 253 281 303 316 336 344 351 384 425 427 445 457 492 513 531 540 546 551 567 586 674 704 784 801 828 832 839 853 858 865 905 928 947 951 968 977 985 996 1004 1007 1009 1022 1034 1078 1125 1141 1179 1180 1213 1249 1321 1330 1331 1334 1339 1351 1356 1359 1361 1401 1405 1411 1417 1420 1423 1429 1431 1438 1449 1587 2461 2770 2777 2833 2865 2875 2887 2905 2922 2926 2931 2964 2964 2986 2987 2994 3010 3014 3026 3035 3104 3107", "to_the_nearest_spectators_Å": ["H33–H(l) 1.79", "H35–H(l) 1.94"], "structure_Å": "Ru1 0.00 0.00 0.79; C2 -2.75 1.08 2.03; H3 -2.04 0.99 1.19; H4 -2.79 2.06 2.50; C5 -3.34 0.01 2.60; C6 -4.04 0.15 3.93; H7 -3.57 -0.52 4.67; H8 -5.10 -0.17 3.86; H9 -4.00 1.18 4.32; C10 -3.41 -1.37 2.04; H11 -2.89 -2.12 2.65; C12 -4.71 -1.77 1.56; C13 -5.64 -0.66 1.18; H14 -6.61 -1.06 0.81; H15 -5.87 0.07 1.97; C16 -5.33 -3.07 2.00; H17 -4.60 -3.88 2.12; H18 -6.08 -3.41 1.26; H19 -5.85 -2.92 2.96; C20 0.59 -1.60 2.16; H21 1.53 -1.98 1.75; H22 -0.15 -2.38 2.39; C23 0.51 -0.41 2.92; C24 -0.46 -0.28 4.06; H25 0.08 -0.52 5.00; H26 -1.29 -0.99 3.97; H27 -0.86 0.74 4.16; C28 1.27 0.72 2.51; H29 0.97 1.67 2.98; C30 2.66 0.70 1.96; C31 2.95 2.05 1.37; H32 2.78 2.92 2.04; H33 4.08 2.12 1.15; C34 3.71 0.22 2.95; H35 3.42 -0.72 3.44; H36 3.83 0.98 3.75; H37 4.69 0.07 2.47; Ru(s) 0.66 0.26 -1.70; Ru(s) -1.92 0.35 -0.94; Ru(s) -0.65 -2.05 -0.89; Ru(s) 1.37 2.16 -0.08; Ru(s) 2.56 -0.24 -0.01; Ru(s) -3.29 -1.84 -0.10; Ru(s) -4.45 0.55 -0.16; Ru(s) 3.84 1.97 -0.79; H(l) 5.74 2.59 1.65; H(l) 3.48 -2.47 2.61"}}, "notes": ["On the clean face, the reactants are still whole on both sides of the saddle, so it only changes how they're bound. ", "In RPBE the reactant lies above the free molecule at this structure, so barriers and rates from that state mean little there."], "doubts": ["Some of these results are doubtful; see the notes after them."], "notes_on_the_results": {"doubts": ["In rev-vdW-DF2 2 of 5 starts of Ru(dmpd)2* didn't stay as they were. The lowest of those became Ru(CH3C(CH)CHC(CH2)CH3)(dmpd)* + H*, 0.56 eV below the given state, which may be short-lived.", "In rev-vdW-DF2 1 of 4 starts of Ru(dmpd)2* on the clean face didn't stay as they were. The lowest of those became Ru(CH3C(CH)CHC(CH2)CH3)(dmpd)* + H*, 0.27 eV below the given state, which may be short-lived."]}, "run_times": ["a search for a fragment's layers with the learned potential PET-MAD (190 atoms): 2,740 s on 16 vCPUs (AMD EPYC).", "anneals by molecular dynamics, and relaxations with a learned potential, and not DFT (136 atoms): 121 s on one shared H100.", "relaxations with a learned potential, and not DFT (136 atoms): 2 s on one shared H100.", "rev-vdW-DF2 relaxation of a slab in our DFT code, 4 runs (136 atoms): 371 to 714 s each on 16 vCPUs (AMD EPYC).", "rev-vdW-DF2 single point on a slab in our DFT code, with a search for lower electronic states, 3 runs (136 to 173 atoms): 202 to 1,766 s each on 16 vCPUs (AMD EPYC, Intel Xeon).", "a search for a fragment's poses with the learned potential PET-MAD (137 atoms): 2,494 s on 16 vCPUs (Intel Xeon).", "a search for a step's saddles with the learned potential PET-MAD, 2 runs (137 to 173 atoms): 3,278 to 4,286 s each on 16 vCPUs (Intel Xeon).", "a search for a fragment's poses among spectators with the learned potential PET-MAD (173 atoms): 2,909 s on 16 vCPUs (Intel Xeon).", "rev-vdW-DF2 search for a saddle and its ends in our DFT code, with the learned potential PET-MAD choosing the steps (173 atoms): 2,149 s on 16 vCPUs (AMD EPYC).", "r²SCAN+rVV10 single point on a slab in our DFT code, with a search for lower electronic states, 2 runs (136 to 173 atoms): 408 to 468 s each on 16 vCPUs (AMD EPYC, Intel Xeon).", "optB88-vdW single point on a slab in our DFT code, with a search for lower electronic states, 2 runs (136 to 173 atoms): 75 to 313 s each on 16 vCPUs (AMD EPYC, Intel Xeon).", "RPBE single point on a slab in our DFT code, with a search for lower electronic states, 2 runs (136 to 173 atoms): 71 to 82 s each on 16 vCPUs (AMD EPYC).", "rev-vdW-DF2 force constants of an adsorbate by finite differences in our DFT code, 7 runs (173 atoms): 1,451 to 2,200 s each on 16 vCPUs (AMD EPYC, Intel Xeon)."]}